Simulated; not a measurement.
{"formula": "Li2SO4·H2O", "space_group": "P2_1", "property": "the electronic and static permittivities, Born charges and optical vibrations at Γ", "method": {"name": "the dielectric response, starting from the crystal as relaxed in r²SCAN+D3", "program": "our DFT code", "run_in": "r²SCAN+D3", "as_run": ["Our DFT code calculated the response to a field and the vibrations at Γ by perturbation theory in r²SCAN+D3, for the relaxed crystal."], "by_quantity": ["birefringence: r²SCAN+D3, of the electrons alone, at long wavelengths; in size", "refractive index: r²SCAN+D3, of the electrons alone, at long wavelengths"], "in_general": "Perturbation theory gives the electronic permittivity and, except in most magnets, the Born charges. Where it can't take the ground state's functional, another stands in. Harmonic vibrations give the ions' part. Against measurements, r²SCAN's electronic permittivity was typically 5% off (HSE06's 2%), at worst 31% high or 66% low, and the top frequency 3%. Across 120 crystals, r²SCAN's static permittivity was typically 4% off below 20, and 21% above. Our DFT code gives the electrons' response and force constants. A repeat uses VASP. Our own scripts take slopes where runs give only forces or Berry phases, impose symmetry and sum rules, find the modes, and apply Gonze and Lee's formulas."}, "notes": ["Our DFT code calculated the response to a field and the vibrations at Γ by perturbation theory in r²SCAN+D3, for the relaxed crystal."], "caution": "Some of these results are doubtful; see the notes after them.", "structure": {"cell": {"a": 5.399, "b": 4.76, "c": 8.044, "beta": 106.88}, "sites": [["Li", "2a", 0.057, 0, 0.3953], ["Li", "2a", 0.1955, 0.5066, 0.009], ["H", "2a", 0.4761, 0.933, 0.3125], ["H", "2a", 0.5008, 0.6669, 0.5438], ["S", "2a", 0.2144, 0.0066, 0.7931], ["O", "2a", 0.057, 0.1177, 0.6229], ["O", "2a", 0.114, 0.1229, 0.9319], ["O", "2a", 0.1878, 0.6962, 0.7911], ["O", "2a", 0.4147, 0.9907, 0.4092], ["O", "2a", 0.486, 0.0883, 0.8229]], "relaxed_in": "r²SCAN+D3", "starting_structure": "a measured one from the Crystallography Open Database"}, "values": {"electronic_permittivity": 2.23, "static_permittivity": null, "refractive_index": 1.493, "birefringence": 0.034, "lowest_optical_vibration_at_Γ_in_cm⁻¹": 58, "highest_vibration_at_Γ_without_the_longitudinal_shift_in_cm⁻¹": 3684, "highest_vibration_at_Γ_with_the_longitudinal_shift_in_cm⁻¹": 3693}, "notes_on_the_results": {"notes": ["Electronic permittivity ε∞, with the ions held: 2.28 along b, and from 2.18 to 2.23 in the plane of a and c, with a mean of 2.23. Well below the gap and above the vibrations, the mean gives a refractive index of 1.493, and the birefringence is 0.034.", "Born charges in e, as means over directions, with their range over an element's sites: Li +1.04 to +1.08, H +0.52 to +0.56, S +3.40, O −1.41 to −1.01.", "The static permittivity is too unsure to count as a result. A polar vibration, at 58 cm⁻¹, is too near zero to tell whether the crystal would distort, since for such a vibration a real frequency under 60 cm⁻¹ can't be told from an imaginary one. As calculated, the static permittivity would be 11.8 along b, and from 4.18 to 4.38 in the plane of a and c, with a mean of 6.79. The polar vibrations' mean frequency, weighted by what each adds and taken over inverse squares, is only roughly 87 cm⁻¹.", "Optical vibrations at Γ, without the longitudinal shift, run from 58 to 3684 cm⁻¹, and number 57. The lowest one's kinetic energy is 77% O and 17% H, and the highest one's 93% H. With the field that a long polar wave brings, the highest frequency in any direction is 3693 cm⁻¹."], "on_the_method": {"caveats": ["The static permittivity is too unsure to count as a result. A polar vibration, at 58 cm⁻¹, is too near zero to tell whether the crystal would distort, since for such a vibration a real frequency under 60 cm⁻¹ can't be told from an imaginary one."]}}, "run_times": {"this_calculation": ["Our DFT code, r²SCAN+D3 DFPT Γ-point phonons, permittivity and Born charges with their ground state (20 atoms, 48 k-points): 4.2 min on 16 vCPUs (AMD EPYC)."]}}